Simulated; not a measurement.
{"formula": "BaSnS2", "space_group": "Pm", "property": "phonon spectrum", "method": {"name": "harmonic phonons by finite displacements in r²SCAN+rVV10", "program": "The DFT code for the forces and phonopy 4.13 for the dynamical matrices, with our own scripts for the force constants, their interpolation and the sums", "known_error": "In our tests of r²SCAN on insulators without moments, the highest optical frequency at Γ, without any longitudinal shift, was typically 1.3% from the measured one (91 crystals) and the entropy at 298 K 1.2% (62), with nine in ten within about 6 and 4%, but one soft polar mode was 30% too low. Those tests had phonopy's usual interpolation, and not this one, which hasn't been tested against measurement. It's least sure for the softest sound waves, which it can make too stiff or too soft, and so for the displacements, above all in layers, chains or molecules."}, "notes": ["The force constants are from frozen waves at 10 distinct wavevectors, on a superlattice that is at least 12 Å across.", "The LO–TO splitting is from Born charges and ε∞ found by perturbation theory with r²SCAN.", "The optical frequencies at Γ are without the shift of the longitudinal modes.", "The sums over the modes are given whether or not the crystal survives to each temperature, and leave out anharmonicity and thermal expansion.", "An instability between the calculated wavevectors could be missed, as could a weak one to a uniform strain.", "The Debye temperature is that of a Debye spectrum with the same mean frequency, and can lie far from the usual one, which rests on the sound waves.", "Wavevectors q are in the reciprocal axes of the conventional cell.", "The values leave out spin–orbit coupling."], "caution": "The crystal's structure or ground state is in some doubt; see the notes after the results.", "values": {"has_imaginary_modes": false, "highest_frequency_cm-1": 339, "optical_frequencies_at_gamma_cm-1": [67, 80, 110, 140, 173, 196, 202, 205, 302], "highest_longitudinal_frequency_at_gamma_cm-1": 337, "frequencies_at_zone_boundary_cm-1": {"q = (0, 0, 1/2)": [43, 56, 59, 60, 88, 106, 138, 176, 195, 201, 216, 339], "q = (0, 1/2, 1/2)": [49, 64, 80, 84, 117, 138, 161, 194, 203, 212, 240, 314], "q = (1/2, 0, 1/2)": [50, 60, 71, 94, 104, 131, 166, 191, 200, 226, 236, 312], "q = (1/2, 1/2, 0)": [52, 64, 75, 76, 110, 115, 155, 161, 185, 206, 216, 300], "q = (1/2, 0, 0)": [59, 63, 77, 85, 91, 129, 170, 191, 202, 222, 242, 297], "q = (0, 1/2, 0)": [61, 72, 83, 91, 95, 124, 170, 195, 207, 230, 233, 294], "q = (1/2, 1/2, 1/2)": [75, 80, 86, 87, 92, 99, 148, 156, 181, 207, 220, 314]}, "dispersion_cm-1": {"(ζ, 0, 0)": {"ζ = 0": [0, 0, 0, 68, 80, 114, 140, 173, 202, 204, 247, 302], "ζ = 1/8*": [21, 24, 33, 74, 79, 112, 147, 173, 202, 207, 247, 301], "ζ = 1/4*": [40, 42, 55, 81, 91, 109, 163, 172, 203, 214, 246, 299], "ζ = 3/8*": [54, 56, 69, 88, 91, 121, 171, 182, 203, 220, 243, 298], "ζ = 1/2": [59, 63, 77, 85, 91, 129, 170, 191, 202, 222, 242, 297]}, "(0, ζ, 0)": {"ζ = 0": [0, 0, 0, 67, 80, 110, 173, 194, 196, 205, 261, 302], "ζ = 1/8*": [25, 27, 37, 69, 84, 110, 171, 194, 201, 205, 257, 301], "ζ = 1/4*": [47, 48, 66, 73, 94, 112, 170, 195, 205, 211, 248, 299], "ζ = 3/8*": [58, 65, 78, 85, 98, 119, 170, 196, 206, 222, 240, 296], "ζ = 1/2": [61, 72, 83, 91, 95, 124, 170, 195, 207, 230, 233, 294]}, "(0, 0, ζ)": {"ζ = 0": [0, 0, 0, 67, 80, 124, 140, 180, 196, 202, 218, 337], "ζ = 1/8*": [14, 18, 30, 66, 79, 122, 140, 179, 196, 202, 218, 337], "ζ = 1/4*": [27, 35, 56, 65, 75, 118, 139, 178, 196, 202, 217, 338], "ζ = 3/8*": [38, 48, 59, 68, 78, 112, 138, 177, 195, 201, 217, 338], "ζ = 1/2": [43, 56, 59, 60, 88, 106, 138, 176, 195, 201, 216, 339]}}, "density_of_states": {"bin_width_cm-1": 20, "percent_of_modes": [0, 2, 10, 14, 12, 10, 2, 3, 10, 6, 14, 7, 1, 0, 1, 6, 1]}, "mean_frequency_cm-1": 147, "mean_frequency_by_element_cm-1": {"Ba": 92, "Sn": 103, "S": 197}, "debye_temperature_of_the_mean_frequency_K": 283, "widest_gap_cm-1": 33, "branch_groups": [{"branches": 11, "range_cm-1": [0, 261], "kinetic_energy_percent": {"S": 47, "Ba": 27, "Sn": 26}}, {"branches": 1, "range_cm-1": [294, 339], "kinetic_energy_percent": {"S": 81, "Sn": 18}}], "zero_point_energy_meV_per_atom": 27.4, "vibrational_free_energy_meV_per_atom": {"50 K": 26, "100 K": 21, "200 K": -2, "298 K": -36, "600 K": -185, "1000 K": -441}, "vibrational_entropy_J_per_K_mol_atoms": {"50 K": 5.6, "100 K": 14.9, "200 K": 28.8, "298 K": 38.0, "600 K": 55.0, "1000 K": 67.6}, "isochoric_heat_capacity_J_per_K_mol_atoms": {"50 K": 9.5, "100 K": 17.2, "200 K": 22.3, "298 K": 23.7, "600 K": 24.6, "1000 K": 24.8}, "isochoric_specific_heat_at_298_K_J_per_g_K": 0.296, "mean_on_site_force_constant_N_per_m": {"Ba": 80, "Sn": 108, "S": 81}, "rms_displacement_along_one_axis_at_298_K_Å": {"Ba": 0.102, "Sn": 0.115, "S": 0.112}, "rms_displacement_along_one_axis_at_0_K_Å": {"Ba": 0.04, "Sn": 0.043, "S": 0.057}, "rms_displacement_by_axis_at_298_K_Å": {"Ba": {"a": 0.099, "b": 0.094, "c": 0.11}, "Sn": {"a": 0.128, "b": 0.116, "c": 0.104}, "S": {"a": 0.12, "b": 0.108, "c": 0.103}}}, "measured": ["Measured on BaSnS2 (monoclinic, P21/c): Debye temperature 198 K (powder, calorimetric, heat capacity)."], "structure": {"cell": {"a": 4.353, "b": 4.347, "c": 6.107, "beta": 105.54}, "sites": [["Ba", "1a", 0, 0, 0], ["Sn", "1b", 0.3706, 0.5, 0.4716], ["S", "1a", 0.7244, 0, 0.4508], ["S", "1b", 0.4631, 0.5, 0.8879]], "relaxed_in": "r²SCAN+rVV10", "starting_structure": "a calculated one from the Alexandria database"}, "ground_state": {"method": "r²SCAN+rVV10", "program": "dft", "energy_above_hull_meV_per_atom": 8, "magnetic_order": "none"}, "notes_on_the_results": {"notes": ["For the interpolation, each force constant, apart from the dipoles' part, which is summed by Ewald's method, is shared among its pair's periodic images, with weights that fall as the seventh power of their distance, and the shares are then adjusted to meet Born and Huang's conditions of rotational invariance and zero stress. That leaves the modes at the superlattice's own wavevectors as they were calculated.", "The zone's boundary is listed only where a wave doubles the cell. The softest mode there has 48% of its kinetic energy on Ba, 35% on Sn and 18% on S, and moves the atoms mostly along a.", "The dispersion's lines are in the reciprocal axes of the conventional cell, and run from Γ up to the wave that doubles the primitive cell. A point with * is interpolated, which is least sure for the lowest branches, and can make a real mode imaginary, or an imaginary one real. At ζ = 0 the longitudinal modes have their shift for that direction.", "The remaining notes are on the crystal's structure and ground state.", "The crystal lies 8 meV per atom above another structure of this formula, a measured one (COD 2106986) in space group P2_1/c.", "At its size, the gap in r²SCAN+rVV10 is typically 20 to 40% too narrow, by our tests, and can be under half the real one."]}, "run_times": {"this_property": ["r²SCAN+rVV10 single point, 17 runs (4 atoms, 256 k-points): 12 to 14 s each on 4 vCPUs (AMD EPYC), summing to 3.8 min.", "r²SCAN+rVV10 single point, 72 runs: from 6 s (8 atoms, 128 k-points) to 24 s (16 atoms, 64 k-points) on 16 vCPUs, summing to 13 min.", "r²SCAN DFPT permittivity and Born charges with their ground state (4 atoms, 200 k-points, 770-point k-mesh for the density and further k-points of its own for the field's response): 47 s on 16 vCPUs (AMD EPYC).", "phonopy, phonon spectrum and thermal properties from given force constants (4 atoms): 2 s on 4 vCPUs (AMD EPYC).", "phonopy, phonon spectrum and thermal properties from given force constants (4 atoms): 2 s on 1 vCPU (Intel Xeon).", "phonopy, phonon density of states from given force constants (4 atoms): 1 s on 1 vCPU (Intel Xeon).", "phonopy, phonon dispersion from given force constants (4 atoms): 1 s on 1 vCPU (Intel Xeon).", "Together these used 3.9 vCPU-hours."]}}